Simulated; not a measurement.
{"formula": "RuRhAl2", "space_group": "P4/mmm", "property": "plasma frequency and Fermi velocity", "method": {"name": "r²SCAN", "program": "The DFT code and BoltzTraP2 26.3.1", "known_error": "In our tests on 28 metals, its plasma frequencies missed the measured ones by 13% in the median and were mostly too high, most of all in the magnets Fe and FeSn, at 1.7 and 2.6 times the measured."}, "notes": ["BoltzTraP2 interpolated the bands from 858 irreducible k-points. The sums over the Fermi surface are at 300 K, without spin–orbit coupling. The plasma frequency is Drude's, unscreened. All electrons are taken to have one mean free path λ, which isn't calculated. Correlations that make electrons heavier are left out."], "structure": {"cell": {"a": 2.977, "c": 5.961}, "sites": [["Ru", "1a", 0, 0, 0], ["Rh", "1b", 0, 0, 0.5], ["Al", "2h", 0.5, 0.5, 0.2438]], "relaxed_in": "r²SCAN", "starting_structure": "a calculated one from the Open Quantum Materials Database"}, "values": {"plasma_frequency_eV": 5.91, "rms_fermi_velocity_1e5_m_per_s": 7.09, "resistivity_times_mean_free_path_1e-16_ohm_m2": 10.7, "lowest_plasma_frequency_eV": 5.75, "highest_plasma_frequency_eV": 5.98, "resistivity_times_mean_free_path_along_best_axis_1e-16_ohm_m2": 10.1, "resistivity_times_mean_free_path_along_worst_axis_1e-16_ohm_m2": 12.2}, "ground_state": {"method": "r²SCAN", "program": "dft", "energy_above_hull_meV_per_atom": 17, "magnetic_order": "none"}, "notes_on_the_results": {"notes": ["The plasma frequency is 5.98 eV in the ab plane and 5.75 along c, with a root mean square of 5.91. On their own k-mesh, these sums have 0.35 states per eV and atom at the Fermi level.", "The resistivity times λ is 10.1 × 10⁻¹⁶ Ω m² in the ab plane and 12.2 along c, with a harmonic mean of 10.7.", "The remaining notes are on the crystal's structure and ground state.", "The crystal lies 17 meV per atom above another structure of this formula, one from the Materials Project in space group Fm-3m."]}, "run_times": {"this_property": ["r²SCAN single point with band energies, 5 runs (4 atoms, 800 k-points): from 7 s (bands at 320 k-points) to 16 s (bands at 858 k-points) on 4 vCPUs (Intel Xeon), summing to 54 s.", "BoltzTraP2, band interpolation and Boltzmann transport, 3 runs (4 atoms, 5 bands): from 9 s (140 irreducible k-points) to 22 s (858 irreducible k-points) on 4 vCPUs (Intel Xeon), summing to 42 s.", "Together these used 6.4 vCPU-minutes."]}}